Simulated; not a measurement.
{"formula": "Sr3Ga2N4", "space_group": "Pnna", "property": "dielectric response", "method": {"name": "r²SCAN perturbation theory, at 0 K", "program": "dft", "known_error": "In our tests against measurements, in r²SCAN, electronic permittivities of main-group and closed-shell compounds were typically 4% too high (65 crystals), and static ones from 20 to 40 were 16% off (20, mostly measured at room temperature)."}, "notes": ["The indices and the reflectance, at normal incidence, hold well below the gap and above the vibrations, and the polarisability is by Clausius and Mossotti's relation. A single permittivity is a mean over directions, and the single index and the reflectance follow from the mean electronic permittivity. The principal indices are listed lowest first, and the birefringence is their spread.", "Tensors have x along a and y in the plane of a and b, and a Born tensor is that of the atom at its site's listed position, with a row for each direction of the field. An element's sites are numbered in the structure's order.", "The listed frequencies are harmonic, at Γ and transverse, with each degenerate set given once. Stability away from Γ wasn't calculated.", "The remaining notes are on the crystal's structure and ground state.", "The gap in r²SCAN is typically 20 to 30% too narrow, by our tests."], "caution": "The crystal's structure or ground state is in some doubt; see the notes after the results.", "values": {"static_permittivity": 22.0, "electronic_permittivity": 5.53, "ionic_permittivity": 16.4, "refractive_index": 2.35, "principal_refractive_indices": [2.306, 2.318, 2.429], "birefringence": 0.123, "reflectance_below_the_gap": 0.163, "electronic_polarisability_Å3_per_formula_unit": 20.9, "static_permittivity_tensor": [[16.8, 0, 0], [0, 31.2, 0], [0, 0, 17.8]], "electronic_permittivity_tensor": [[5.37, 0, 0], [0, 5.9, 0], [0, 0, 5.32]], "born_charges_e": [{"site": "Sr1", "mean": 2.46, "tensor": [[2.72, -0.07, 0], [-0.1, 2.07, 0], [0, 0, 2.58]]}, {"site": "Sr2", "mean": 2.41, "tensor": [[2.37, -0.18, 0.22], [-0.21, 2.44, 0.17], [0.15, 0.17, 2.43]]}, {"site": "Ga1", "mean": 2.11, "tensor": [[1.83, -0.06, 0], [-0.28, 2.95, 0], [0, 0, 1.53]]}, {"site": "Ga2", "mean": 2.23, "tensor": [[1.83, 0, 0], [0, 3.17, 0.17], [0, 0.13, 1.71]]}, {"site": "N1", "mean": -2.92, "tensor": [[-2.93, -0.22, -0.52], [0.01, -3.17, 0.05], [-0.46, 0.08, -2.67]]}, {"site": "N2", "mean": -2.89, "tensor": [[-2.63, 0.16, -0.4], [0, -3.36, 0.02], [-0.4, -0.05, -2.67]]}], "infrared_active_frequencies_cm-1": [40, 69, 75, 91, 100, 104, 113, 120, 123, 136, 161, 161, 166, 171, 180, 192, 198, 208, 215, 235, 246, 261, 294, 310, 342, 345, 349, 398, 422, 432, 440, 472, 510, 532, 555, 565, 591, 614, 629], "permittivity_that_each_adds": [4.96, 0.01, 0.33, 0.5, 0.78, 0.67, 0.74, 0.5, 0.23, 0.02, 1.56, 0.0, 0.0, 0.53, 0.08, 0.27, 0.58, 0.06, 0.0, 0.05, 0.04, 0.04, 0.0, 0.06, 0.0, 0.38, 0.57, 1.22, 0.23, 0.48, 0.72, 0.14, 0.33, 0.19, 0.0, 0.04, 0.1, 0.0, 0.0], "other_optical_frequencies_cm-1": [35, 55, 82, 86, 88, 90, 94, 100, 102, 112, 115, 123, 127, 138, 139, 142, 148, 150, 151, 154, 156, 159, 160, 163, 174, 176, 185, 188, 198, 205, 209, 210, 212, 236, 237, 248, 264, 285, 298, 305, 309, 331, 334, 338, 347, 378, 404, 443, 451, 454, 455, 475, 494, 496, 499, 520, 528, 545, 552, 556, 584, 592, 596, 632, 634, 640], "highest_polar_longitudinal_frequency_cm-1": 647}, "structure": {"cell": {"a": 5.943, "b": 10.257, "c": 9.535}, "sites": [["Sr", "4c", 0.25, 0, 0.0959], ["Sr", "8e", 0.1093, 0.1545, 0.4126], ["Ga", "4c", 0.25, 0, 0.7704], ["Ga", "4d", 0.6612, 0.25, 0.25], ["N", "8e", 0.0079, 0.0955, 0.6684], ["N", "8e", 0.1254, 0.6469, 0.6245]], "relaxed_in": "r²SCAN", "starting_structure": "a measured one from the Crystallography Open Database"}, "ground_state": {"method": "r²SCAN", "program": "dft", "energy_above_hull_meV_per_atom": 0, "magnetic_order": "none"}, "notes_on_the_results": {"notes": ["Of the 16.4 that the ions add to the mean permittivity, 4.96 comes from the vibration at 40 cm⁻¹ (kinetic energy 58% Sr, 27% Ga and 16% N) and 1.56 from that at 161 cm⁻¹ (48% Ga, 37% Sr and 15% N). The polar vibrations' mean frequency, weighted by what each adds and taken over inverse squares, is 68 cm⁻¹.", "The lowest optical vibration's kinetic energy is 76% Sr and 17% Ga, and the highest one's 95% N.", "The structure's symmetry forbids piezoelectricity.", "The remaining notes are on the crystal's structure and ground state.", "Learned potentials relaxed some other structures of this formula and put them higher, and DFT didn't calculate them, so one may still be lower."]}, "run_times": {"this_property": ["r²SCAN DFPT Γ-point phonons, permittivity and Born charges with their ground state (36 atoms, 24 k-points, further k-points of its own for the field's response): 9 s on one H100 GPU.", "r²SCAN DFPT Γ-point phonons with their ground state (36 atoms, 108 k-points): 12 s on one H100 GPU.", "Together these used 21 s of an H100."]}}